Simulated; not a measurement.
{"formula": "Cs3TlCe2Te6", "space_group": "C2/m", "property": "effective masses", "method": {"name": "r²SCAN+rVV10 without spin–orbit coupling or phonons, as the bare bands' conductivity masses, averaged over each edge's carriers at 300 K", "program": "The DFT code and BoltzTraP2 26.3.1"}, "notes": ["A carrier's mass is the harmonic mean over directions.", "The distance to the next band is the least at one k-point, among the states within 0.1 eV of the edge.", "A density-of-states mass gives the effective density of states at 300 K, and can lie under the conductivity mass where a band isn't parabolic.", "Spin–orbit coupling on its heavy atoms can change the masses markedly.", "Values are capped at 50 mₑ. A heavier mass is only rough, and the interpolation's noise can make it far too light.", "Coordinates of k are in the reciprocal axes of the conventional cell.", "The remaining notes are on the crystal's structure and ground state.", "r²SCAN leaves the 4f electron of trivalent Ce at the Fermi level, which can make an insulator a metal. A partly filled 4f shell has several states in r²SCAN, and a calculation can end in one that is up to 0.1 eV per atom above the lowest."], "caution": "Some of these results are doubtful; see the notes after them.", "values": {"electron_mass_mₑ": "over 50", "electron_masses_by_direction_mₑ": {"along a": "over 50", "along b": "over 50", "normal to the ab plane": "over 50"}, "electron_density_of_states_mass_mₑ": 28, "effective_density_of_conduction_states_at_300_K_per_cm3": 3.8e+21, "conduction_bottom_at": "near k = (0.03, 0.25, −0.5)", "distance_to_the_next_conduction_band_eV": 0.0, "hole_mass_mₑ": 2.9, "hole_masses_by_direction_mₑ": {"at 13° from a": 1.8, "along b": 2.6, "at 13° from the normal to the ab plane": 13}, "hole_density_of_states_mass_mₑ": 5.4, "effective_density_of_valence_states_at_300_K_per_cm3": 3.2e+20, "valence_top_at": "near k = (0.03, 0.25, −0.5)", "distance_to_the_next_valence_band_eV": 0.36}, "structure": {"cell": {"a": 8.171, "b": 14.063, "c": 9.098, "beta": 107}, "sites": [["Cs", "2a", 0, 0, 0], ["Cs", "4g", 0, 0.3481, 0], ["Tl", "2d", 0, 0.5, 0.5], ["Ce", "4h", 0, 0.1685, 0.5], ["Te", "4i", 0.2012, 0, 0.6874], ["Te", "8j", 0.2477, 0.3185, 0.6971]], "relaxed_in": "r²SCAN+rVV10", "starting_structure": "a calculated one from the Alexandria database"}, "ground_state": {"method": "r²SCAN+rVV10", "program": "dft", "energy_above_hull_meV_per_atom": 65, "magnetic_order": "none"}, "notes_on_the_results": {"notes": ["Electrons, whose edge lies at a point near k = (0.03, 0.25, −0.5): 190 mₑ along a, 200 along b and 6700 normal to the ab plane, with a harmonic mean of 290. Their density-of-states mass, with all bands and valleys, is 28.3 mₑ. At the edge's own wavevector, the next band lies 0.03 eV higher. Among the states within 0.1 eV of the edge, that vertical distance falls to zero.", "The conduction band may be cerium's 4f, which r²SCAN misplaces.", "The remaining notes are on the crystal's structure and ground state.", "In r²SCAN+rVV10, a gap as narrow as this crystal's is often half the real one, or less.", "Its Ce comes out tetravalent, with no moment, which is doubtful in a compound without N, O, F or Cl: in our tests Ce was trivalent in all 30 such compounds that had a gap and a measured structure, though most of their formulas ask for that. So the real crystal, if it exists, may have moments on Ce, and then a narrower gap or none, whatever the method's usual error."], "on_the_method": {"known_error": "We have no test on bands as narrow as its electrons', whose masses depend strongly on the functional, and whose real carriers often hop as small polarons."}}, "run_times": {"this_property": ["r²SCAN+rVV10 single point with band energies, 5 runs (12 atoms, 48 k-points): from 14 s (bands at 39 k-points) to 69 s (bands at 271 k-points) on 16 vCPUs, summing to 2.8 min.", "r²SCAN+rVV10 single point with band energies (12 atoms, 48 k-points, bands at 1 k-point): 35 s on 4 vCPUs (Intel Xeon).", "BoltzTraP2, band interpolation and Boltzmann transport (12 atoms, 17 bands, 395 irreducible k-points): 6 s on 4 vCPUs (Intel Xeon).", "Together these used 47 vCPU-minutes."]}}